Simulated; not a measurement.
{"formula": "Sc5InGa2", "space_group": "I4/mcm", "property": "electric field gradients and quadrupole couplings", "method": {"name": "r²SCAN", "program": "dft", "known_error": "In our tests on 74 crystals, none a known magnet or with a U, 83 quadrupole couplings lay typically 10% from the measured ones, but small ones can be far off, and in four salts with nearly degenerate d orbitals Fe's Mössbauer splittings were mostly 1.6 to 3 times too large."}, "notes": ["The gradients are for atoms at rest. Vzz is the tensor's principal value of largest size. A coupling is the size of eQVzz/h, for the isotope's tabulated quadrupole moment Q (Stone, IAEA, INDC(NDS)-0833, 2021). A site's number counts its element's sites in the structure's order.", "Spin–orbit coupling is left out, which can move the gradients at and beside In. In our tests it moved some heavy elements' by next to nothing, and Bi's in Bi₂Se₃ by over half.", "The gradients are those of the magnetic state, whose order, uneven filling of the orbitals or slight distortion can give a site a gradient or an asymmetry that the structure's symmetry forbids. Where it makes a site's atoms differ, the largest is given. An NQR line leaves out the hyperfine field of that order, which would split it."], "caution": "Some of these results are doubtful; see the notes after them.", "values": {"sites": {"Sc1": {"Vzz_1e21_V_per_m2": 4.4, "asymmetry": 0.0, "isotope": "45Sc", "quadrupole_coupling_size_MHz": 23.4, "highest_NQR_line_MHz": 5.01}, "Sc2": {"Vzz_1e21_V_per_m2": 0.82, "asymmetry": 0.5, "isotope": "45Sc", "quadrupole_coupling_size_MHz": 4.39, "highest_NQR_line_MHz": 0.916}, "In": {"Vzz_1e21_V_per_m2": 2.06, "asymmetry": 0.0, "isotope": "115In", "quadrupole_coupling_size_MHz": 38.5, "highest_NQR_line_MHz": 6.42}, "Ga": {"Vzz_1e21_V_per_m2": 4.51, "asymmetry": 0.47, "Vzz_axis": "at right angles to c (towards a neighbouring Ga)", "isotope": "69Ga", "quadrupole_coupling_size_MHz": 18.6, "highest_NQR_line_MHz": 9.66}}}, "structure": {"cell": {"a": 7.28, "c": 13.215}, "sites": [["Sc", "4c", 0, 0, 0], ["Sc", "16l", 0.1656, 0.6656, 0.1424], ["In", "4a", 0, 0, 0.25], ["Ga", "8h", 0.3716, 0.8716, 0]], "relaxed_in": "r²SCAN", "starting_structure": "a calculated one from the Alexandria database"}, "ground_state": {"method": "r²SCAN", "program": "dft", "energy_above_hull_meV_per_atom": 12, "magnetic_order": "ferromagnetic", "kind_of_order_is_decided_in_this_method": false}, "notes_on_the_results": {"notes": ["By Löwdin's projections, Ga's p orbital along the axis of Vzz holds 0.84 electrons, and the two across it 1.04 each on average. These counts move charge from anions to cations, so they compare only between sites with like neighbours, and to about 0.03 electron. In our tests such counts followed large changes of a gradient, but not always those of about 10%.", "At Sc1, Sc2 and In, a coarser mesh of k-points may change the gradient by up to a quarter, or by 0.04 × 10²¹ V/m² where it is small.", "The remaining notes are on the crystal's structure and ground state.", "The magnetic order is undecided, since the lowest states are too close to rank with confidence. DFT often gives a metal weak moments that the real one lacks, so this one's may not be real."]}, "run_times": {"this_property": ["r²SCAN single point with electric field gradients, 2 runs (16 atoms, spin-polarised): 27 s (245 k-points) and 63 s (600 k-points) on 16 vCPUs (AMD EPYC).", "r²SCAN single point (16 atoms, 256 k-points, spin-polarised): 37 s on 16 vCPUs (AMD EPYC).", "Together these used 34 vCPU-minutes."]}}